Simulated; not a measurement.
{"formula": "La2Pt3Ge4Si", "space_group": "P-4m2", "property": "orbital make-up of the electronic states", "method": {"name": "r²SCAN, with Löwdin's projections of the states", "program": "our DFT code", "known_error": "In our tests on 61 crystals, our DFT code and VASP agreed within 0.05 eV on a centre and 1 point on a share nine times in ten, but another choice of orbitals often changes a share by 10 to 60% of itself, and typically moves a centre by 0.1 eV, or by 0.3 for an early metal's d and 0.7 for a metal's p."}, "notes": ["Our DFT code projects the states on free atoms' orbitals, made orthogonal by Löwdin's method, and our own script averages over energy, so counts and shares are approximate.", "A shell's centre is the mean energy of the middle 80% of its filled states, over all its element's atoms, and its marks are the means around their 10% and 90% points. Its count includes its share of the bonds, so a formally empty shell has one too.", "Energies are from the Fermi level, and states are counted down to −12 eV, or −17 for La 5d, Ge 4s, Ge 4p and Si 3p. A shell may have gaps between its marks, so its centre is a mean and needn't be a level. Weight in a distant band can pull a mark far out, and the centre too.", "Densities of states are of both spins, and are converged to about 5%, except beside narrow peaks and in dips. Those at the Fermi level are averaged over about 0.1 eV, so beside a steep edge they take in its tail.", "The rest of the states lies in shells that aren't named, such as most elements' outer s, or in no orbital, as between the atoms. Most metals' empty p shells aren't projected on, so their neighbours' counts and shares take in part of that weight.", "The d shell of La is wide enough to take in part of the neighbours' states, so its weight in the filled states and at the Fermi level can be too high.", "The f shell of La is empty in the free atom, so its count is mixed in from other states, and its weight in the filled states and at the Fermi level depends much on the projection.", "These states are calculated without spin–orbit coupling, which would split Pt 5d."], "structure": {"cell": {"a": 4.418, "c": 9.997}, "sites": [["La", "2g", 0, 0.5, 0.2514], ["Pt", "1a", 0, 0, 0], ["Pt", "2g", 0, 0.5, 0.6214], ["Ge", "1c", 0.5, 0.5, 0.5], ["Ge", "1d", 0, 0, 0.5], ["Ge", "2g", 0, 0.5, 0.8686], ["Si", "1b", 0.5, 0.5, 0]], "relaxed_in": "r²SCAN", "starting_structure": "a calculated one from the Alexandria database"}, "values": {"filled_shells": {"La 5d": {"electrons_per_atom": 2.2, "centre_eV": -2.91, "lower_mark_eV": -8.6, "upper_mark_eV": -0.5}, "La 4f": {"electrons_per_atom": 0.2, "centre_eV": -2.06, "lower_mark_eV": -5.7, "upper_mark_eV": -0.3}, "Pt 5d": {"electrons_per_atom": 8.9, "centre_eV": -4.01, "lower_mark_eV": -5.9, "upper_mark_eV": -2.1}, "Ge 4s": {"electrons_per_atom": 1.4, "centre_eV": -9.13, "lower_mark_eV": -11.3, "upper_mark_eV": -2.6}, "Ge 4p": {"electrons_per_atom": 2.7, "centre_eV": -3.9, "lower_mark_eV": -7.2, "upper_mark_eV": -0.8}, "Si 3p": {"electrons_per_atom": 2.5, "centre_eV": -4.35, "lower_mark_eV": -9.7, "upper_mark_eV": -1.2}}, "states_at_the_fermi_level_per_eV_per_atom": 0.35, "mean_states_per_eV_per_atom_in_ranges_from_the_fermi_level": {"−1.5 to 0 eV": 0.45, "−0.3 to 0 eV": 0.34, "0 to 0.3 eV": 0.32, "0 to 1.5 eV": 0.31}, "shares_at_the_fermi_level_percent": {"Ge 4p": 32, "La 5d": 23, "Pt 5d": 20, "Ge 4s": 7, "La 4f": 5, "Si 3p": 4, "the rest": 9}, "states_at_the_fermi_level_per_eV_per_atom_of_its_element": {"La 5d": 0.41, "La 4f": 0.096, "Pt 5d": 0.23, "Ge 4s": 0.06, "Ge 4p": 0.28, "Si 3p": 0.13}}, "ground_state": {"method": "r²SCAN", "program": "our DFT code", "energy_above_hull_meV_per_atom": 74, "magnetic_order": "none"}, "notes_on_the_results": {"notes": ["Within 1.5 eV of the Fermi level the density of states, per eV and atom and averaged over about 0.1 eV, is highest (0.59) at the upper end of that range. Within 1.5 eV of the Fermi level it is lowest (0.24) at +0.45 eV."]}, "run_times": {"this_property": ["Our DFT code, r²SCAN single point with density of states (10 atoms, 256 k-points, 1,575-point k-mesh for the density of states): 34 s on 16 vCPUs (AMD EPYC)."]}}